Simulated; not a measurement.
{"formula": "FeInO3", "space_group": "P6_3/mmc", "property": "band gap and magnetic moments under pressure", "method": {"name": "r²SCAN+U (U = 2.5 eV on Fe), from cells of slightly less and more volume with the shape and atoms relaxed, at 0 K", "program": "dft", "known_error": "In our tests of r²SCAN on nine mostly stiff crystals without moments, the gap's dE/d ln V was on average 1.0 eV from the measured one and its dE/dP 7 meV per GPa, though a soft crystal's error per GPa can be many times that, and those tests say nothing of a magnet's slopes."}, "notes": ["The remaining notes are on the crystal's structure and ground state.", "In our tests on oxides, the gap in r²SCAN with a U missed measured ones by 0.5 eV on average, and was about as often too wide as too narrow.", "r²SCAN+U can choose the wrong magnetic order, or give one to a crystal that really has none."], "caution": "Some of these results are doubtful; see the notes after them.", "structure": {"cell": {"a": 3.342, "c": 12.221}, "sites": [["Fe", "2c", "1/3", "2/3", 0.25], ["In", "2a", 0, 0, 0], ["O", "2b", 0, 0, 0.25], ["O", "4f", "1/3", "2/3", 0.0856]], "relaxed_in": "r²SCAN+U (U = 2.5 eV on Fe)", "starting_structure": "a measured one from the Crystallography Open Database"}, "values": {"gap_slope_with_pressure_meV_per_GPa": -4.2, "gap_slope_with_log_volume_eV": 0.79, "least_direct_gap_slope_with_log_volume_eV": 0.72, "log_moment_slope_with_log_volume": 0.1, "hydrostatic_bulk_modulus_GPa": 187}, "ground_state": {"method": "r²SCAN+U", "program": "dft", "energy_above_hull_meV_per_atom": 11, "band_gap_eV": 2.03, "magnetic_order": "antiferromagnetic"}, "notes_on_the_results": {"notes": ["With 2% less and more volume (steps of 0.02 in ln V), and the shape and atoms relaxed, in the same magnetic order, the pressure changes by +3.91 and −3.58 GPa, which is a bulk modulus of 187 GPa. Each 1% of volume changes a by 0.30% and c by 0.39%.", "The r²SCAN+U gap changes by −18 meV when squeezed and by +13 meV when stretched, so dE/d ln V is 0.79 eV and dE/dP is −4.2 meV per GPa.", "The least direct gap changes by −17 meV when squeezed and by +12 meV when stretched, so its dE/d ln V is 0.72 eV and its dE/dP is −3.8 meV per GPa.", "The integral of the spin density's size, which is 0.91 μB per atom, changes by −0.20% when squeezed and by +0.19% when stretched, so d ln m/d ln V is 0.10.", "A slope of under 1 eV in the volume is within the method's error, so even its sign is unsure.", "The remaining notes are on the crystal's structure and ground state.", "A non-collinear magnetic order, of which none was calculated, is likely to be lower.", "In its magnetic order, a distortion shifts atoms by up to 0.02 Å, which is averaged out in the structure that is given."]}, "run_times": {"this_property": ["r²SCAN+U relaxation in a fixed cell, 6 runs (40 atoms, 80 k-points, spin-polarised): from 30 s to 71 s (both of those: 2 steps) on 16 vCPUs (AMD EPYC), summing to 5.0 min.", "r²SCAN+U single point with band energies, 3 runs (40 atoms, 80 k-points, bands at 30 k-points, spin-polarised): 34 to 82 s each on 16 vCPUs (AMD EPYC), summing to 2.6 min.", "Together these used 2.0 vCPU-hours."]}}